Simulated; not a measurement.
{"formula": "YMn6GaGe5", "space_group": "P-6m2", "property": "magnetic ground state among collinear orders", "method": {"name": "r²SCAN", "program": "dft", "known_error": "On metals of V to Ni other than oxides and halides in our tests, it told rightly whether a magnet has a net moment or is an antiferromagnet in 82 of 96, made strong magnets' net moments 14% too large on average, and gave moments to 13 of 22 that have no magnetic order. Its competing phases and elements may have used any of our builds. Put on one zero, their energies agreed within 0.13 meV per atom in nine of ten, but about one magnetic run in fifty ended in another state."}, "notes": ["The moments are spins alone, and a site's is that within a sphere whose radius is about 0.4 of its atom's shortest bond.", "A label such as Ge3 counts that element's sites, in the structure's order.", "Plain r²SCAN's moments in the antiferromagnetic metals that we tested were about right where the measured ones are large, but 1 to 2 μB too high where those are about 2 μB or less. Plain r²SCAN also gives moments, small or large, to many metals that have no magnetic order.", "r²SCAN's large moments on Mn made several metals' volumes over 5% too large in our tests."], "caution": "Some of these results are doubtful; see the notes after them.", "values": {"magnetic_order": "antiferromagnetic", "kind_of_order_is_decided_in_this_method": true, "net_moment_μB_per_formula_unit": 0.0, "site_moments_μB": {"Mn": [3.26, -3.26, 2.93, -2.93], "Ga": [0.12, -0.12], "Ge3": [0.09, -0.09], "Ge4": [0.05, -0.05]}, "list_of_orders": [{"order": "the ground state's order (spins opposed in 2/3 of the Mn–Mn pairs at 2.63 Å, none at 2.65 Å and half at 4.12 Å)", "energy_meV_per_magnetic_atom": -57}, {"order": "spins opposed in 2/3 of the Mn–Mn pairs at 2.63 Å, none at 2.65 Å and none at 4.12 Å", "energy_meV_per_magnetic_atom": -50}, {"order": "spins opposed in none of the Mn–Mn pairs at 2.63 Å, 2/3 at 2.65 Å and half at 4.12 Å", "energy_meV_per_magnetic_atom": -46}, {"order": "spins opposed in none of the Mn–Mn pairs at 2.63 Å, 2/3 at 2.65 Å and none at 4.12 Å", "energy_meV_per_magnetic_atom": -29}, {"order": "parallel spins", "energy_meV_per_magnetic_atom": 0}]}, "structure": {"cell": {"a": 5.284, "c": 8.233}, "sites": [["Y", "1a", 0, 0, 0], ["Mn", "6n", 0.5006, 0.4994, 0.2502], ["Ga", "1d", "1/3", "2/3", 0.5], ["Ge", "1c", "1/3", "2/3", 0], ["Ge", "1e", "2/3", "1/3", 0], ["Ge", "1f", "2/3", "1/3", 0.5], ["Ge", "2g", 0, 0, 0.3476]], "relaxed_in": "r²SCAN", "starting_structure": "a calculated one, made by putting other elements into a structure from the Materials Project or the Crystallography Open Database and relaxing it with the learned potential PET-OMat"}, "ground_state": {"method": "r²SCAN", "program": "dft", "energy_above_hull_meV_per_atom": 42}, "notes_on_the_results": {"notes": ["By their coarse meshes of k-points, the list's energies can be several meV off.", "Spins are opposed in 2/3 of the Mn–Mn pairs at 2.63 Å and in none at 2.65 Å.", "This is the lowest state found from 31 collinear starts. The list's distances and energies, per Mn, are from rougher runs with fewer k-points, on one structure close to the final one. With the two compared states relaxed and with the full k-points, this state lies 35 meV per Mn below parallel spins. The list leaves out further states, from −20 up.", "In its magnetic order, a distortion strains the crystal by up to 0.3% and shifts atoms by up to 0.09 Å, which is averaged out in the structure that is given."]}}